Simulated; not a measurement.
{"formula": "Ba2Ni2Au", "space_group": "Immm", "property": "relaxed structure and formation energy", "method": {"name": "r²SCAN", "program": "dft", "known_error": "On alloys and other crystals with few anions or none in our tests, it missed measured formation enthalpies by 0.05 eV per atom and volumes by 1.5% on average. Its competing phases and elements may have used any of our builds. Put on one zero, their energies agreed within 0.13 meV per atom in nine of ten, but about one magnetic run in fifty ended in another state."}, "notes": ["The values with spin–orbit coupling rest on a further run, with no atom moved. All the others leave it out.", "The hull is built from a list of measured and predicted phases of these elements, in the same method. Most of those were relaxed by a learned potential and then loosely by DFT, which in a few left the potential's cell as it was.", "In our tests the cohesive energies of 22 transition metals missed by 0.4 eV per atom on average, and a compound carries its elements' errors in proportion.", "The states at the Fermi level are averaged over about 0.1 eV.", "The formation energy is relative to bcc Ba, ferromagnetic fcc Ni and fcc Au.", "Our list of phases has no other structure of this formula, so none was compared."], "structure": {"cell": {"a": 4.648, "b": 5.556, "c": 9.47}, "sites": [["Ba", "4i", 0, 0, 0.3082], ["Ni", "4g", 0, 0.2186, 0], ["Au", "2b", 0, 0.5, 0.5]], "relaxed_in": "r²SCAN", "before_relaxation": {"source": "a guess, made by putting other elements into a known structure and scaling its cell", "space_group": "Immm", "cell": {"a": 4.61, "b": 5.558, "c": 9.479}, "sites": [["Ba", "4i", 0, 0, 0.304], ["Ni", "4g", 0, 0.2555, 0], ["Au", "2b", 0, 0.5, 0.5]]}}, "values": {"formation_energy_eV_per_atom": -0.156, "energy_above_hull_meV_per_atom": 181, "cohesive_energy_eV_per_atom": 3.52, "band_gap_eV": 0.0, "states_at_fermi_level_per_eV_per_atom": 0.63, "unenhanced_sommerfeld_coefficient_mJ_per_K2_per_mol_of_atoms": 1.48, "density_g_per_cm3": 8.0, "volume_Å3_per_atom": 24.46, "magnetic_order": "none", "formation_energy_with_spin_orbit_eV_per_atom": -0.165, "band_gap_with_spin_orbit_eV": 0.0, "states_at_fermi_level_with_spin_orbit_per_eV_per_atom": 0.66, "dimensions_of_bonding": 3, "is_polar": false, "nearest_neighbours_Å": {"Ni–Ni": 2.43, "Ni–Au": 2.62, "Ba–Ni": 3.16}, "neighbours": {"Ba": "6 Ni (2 at 3.16 and 4 at 3.34 Å), 4 Au (2 at 3.32 and 2 at 3.73 Å) and 5 Ba (1 at 3.63 and 4 at 3.79 Å)", "Ni": "2 Ni at 2.43 and 3.13 Å, 2 Au at 2.62 Å and 6 Ba (2 at 3.16 and 4 at 3.34 Å)", "Au": "4 Ni at 2.62 Å and 8 Ba (4 at 3.32 and 4 at 3.73 Å) [icosahedron]"}, "lowest_mixture_of_other_formulas": [{"formula": "Ba2Au", "space_group": "Fd-3m", "share_of_atoms": 0.6, "formation_energy_eV_per_atom": -0.562, "structure_is_from": "Alexandria"}, {"formula": "Ni", "share_of_atoms": 0.4}], "energy_above_that_mixture_meV_per_atom": 181}, "notes_on_the_results": {"notes": ["DFT reaches this structure both by itself and after a learned potential has taken the relaxation's first steps. No distortion of lower symmetry was looked for, except any that an order of spins or orbitals brings, so the crystal may be unstable against one.", "No lower state came from starting with parallel or opposed spins."]}, "run_times": {"relaxation_and_ground_state": ["The learned potential PET-OMat, first guess at the structure, which DFT may not use (5 atoms): 8 s on 4 vCPUs (AMD EPYC).", "r²SCAN single point, 8 runs (5 atoms): from 8 s (256 k-points, light settings) to 18 s (256 k-points, spin-polarised, light settings) on 4 vCPUs (AMD EPYC), summing to 99 s.", "r²SCAN single point, 4 runs (10 atoms, 128 k-points, spin-polarised, light settings): 6 to 11 s each on 16 vCPUs (AMD EPYC), summing to 37 s.", "r²SCAN relaxation, 2 runs (5 atoms, 8 steps): 15 s (128 k-points) and 19 s (300 k-points) on 4 vCPUs (AMD EPYC).", "r²SCAN single point with band energies (5 atoms, 432 k-points, bands at 322 k-points): 15 s on 16 vCPUs (AMD EPYC).", "r²SCAN single point with density of states (5 atoms, 147 k-points, 1,176-point k-mesh for the density of states): 18 s on 4 vCPUs (AMD EPYC).", "r²SCAN+SOC single point with density of states (5 atoms, 147 k-points, 1,176-point k-mesh for the density of states): 13 s on 16 vCPUs (AMD EPYC).", "Together these used 28 vCPU-minutes."]}}